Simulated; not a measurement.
{"formula": "Ba3Au4", "space_group": "Cmcm", "property": "Bader charges", "method": {"name": "r²SCAN, with Bader's analysis of the density", "program": "our DFT code", "known_error": "In our tests on over 100 crystals, our DFT code's and VASP's mean charges of an element differed by 0.01 e in the median, and by about 0.3 e at most, in perchlorates, where our DFT code's match a calculation with all the electrons."}, "notes": ["Sites are numbered by element in the order of the structure's list, and are given only where an element's atoms differ by 0.05 e or more.", "A Bader charge is not an oxidation state: in a salt it's usually smaller, and in an alloy it also counts how the atoms share the space.", "Our own script averages the atoms' charges, and gives any maximum of the density on a bond between two like atoms of a non-metal or metalloid to those atoms.", "Electrons between the atoms, as in an electride, count as an atom's unless the density has a maximum there.", "The values leave out spin–orbit coupling."], "caution": "The crystal's structure or ground state is in some doubt; see the notes after the results.", "values": {"mean_charges_e": {"Ba": 1.26, "Au": -0.95}, "charges_of_unlike_sites_e": {"Au1": -0.79, "Au2": -1.15, "Au3": -0.93}, "mean_basin_volumes_Å3": {"Ba": 28.0, "Au": 32.8}}, "structure": {"cell": {"a": 4.523, "b": 11.692, "c": 16.266}, "sites": [["Ba", "4c", 0, 0.0571, 0.25], ["Ba", "8f", 0, 0.3283, 0.0961], ["Au", "4a", 0, 0, 0], ["Au", "4c", 0, 0.7714, 0.25], ["Au", "8f", 0, 0.3887, 0.6021]], "relaxed_in": "r²SCAN", "starting_structure": "a calculated one from the Alexandria database"}, "ground_state": {"method": "r²SCAN", "program": "our DFT code", "energy_above_hull_meV_per_atom": 40, "magnetic_order": "none"}, "notes_on_the_results": {"notes": ["The remaining notes are on the crystal's structure and ground state.", "Another structure of this formula, one built by analogy with a form of Ba₃PdAu₃, in space group Immm, lies 38 meV per atom below the crystal."]}, "run_times": {"this_property": ["Our DFT code, r²SCAN single point with Bader charges (14 atoms, 288 k-points): 56 s on 16 vCPUs (Intel Xeon)."]}}